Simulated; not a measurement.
{"formula": "Fr2KInSb2", "space_group": "Ibam", "property": "Mössbauer parameters", "of": {"nucleus": "121Sb"}, "method": {"name": "r²SCAN+rVV10", "program": "dft", "known_error": "In our tests its isomer shifts missed 16 measured ones by 0.5 mm/s on average, and its quadrupole couplings missed 83 measured ones of various elements, three of them Sb's, by 10% in the median."}, "notes": ["The parameters are for atoms at rest. Velocities are for the γ ray of 37.13 keV. The coupling is eQVzz, for the ground level's tabulated quadrupole moment Q of −543 mb (Stone, IAEA, INDC(NDS)-0833, 2021).", "The isomer shift is against InSb, from the density at the nucleus by a straight line that is fitted to the measured shifts of 16 sites. In our tests that line put InSb itself at +0.47 mm/s, and not at zero. How well it ranks similar crystals hasn't been tested.", "Spin–orbit coupling is left out, which can move the gradients at and beside In and Sb. In our tests it moved some heavy elements' by next to nothing, and Bi's in Bi₂Se₃ by over half.", "The remaining notes are on the crystal's structure and ground state.", "Nearly all the compounds of Fr from which the hull is built are copies of like elements' compounds, so a missing competing phase is likelier than usual.", "Without spin–orbit coupling, a narrow gap in r²SCAN+rVV10 of a compound of Sb, Te, Hg or Tl can be too wide as well as too narrow.", "With spin–orbit coupling a gap in r²SCAN+rVV10 is usually too narrow, so it needn't be nearer the real one than the gap without."], "values": {"sites": {"Sb": {"isomer_shift_mm_per_s": 0.38, "quadrupole_coupling_mm_per_s": 11.19, "Vzz_1e21_V_per_m2": -25.5, "asymmetry": 0.16, "Vzz_axis": "at 88° to its shortest bond (to In)"}}}, "structure": {"cell": {"a": 7.941, "b": 17.101, "c": 7.589}, "sites": [["Fr", "8j", 0.2594, 0.3276, 0], ["K", "4a", 0, 0, 0.25], ["In", "4b", 0.5, 0, 0.25], ["Sb", "8j", 0.1958, 0.5937, 0]], "relaxed_in": "r²SCAN+rVV10", "starting_structure": "a guess, made by putting other elements into another crystal's structure, with its cell estimated from like compounds, by learned potentials and a fit to DFT's volumes"}, "ground_state": {"method": "r²SCAN+rVV10", "program": "dft", "energy_above_hull_meV_per_atom": 0, "magnetic_order": "none"}, "notes_on_the_results": {"notes": ["By Löwdin's projections, Sb's valence shell holds 1.66 s and 4.22 p electrons, of which the p orbital along the axis of Vzz holds 1.66 electrons, and the two across it 1.28 each on average. These counts move charge from anions to cations, so they compare only between sites with like neighbours, and to about 0.03 electron. In our tests such counts followed large changes of a gradient, but not always those of about 10%. In a few test crystals an s electron was worth about −19 mm/s of shift, and a p electron +1."]}, "run_times": {"this_property": ["r²SCAN+rVV10 single point with electric field gradients (12 atoms, 75 k-points): 1.7 min on 4 vCPUs (Intel Xeon).", "r²SCAN+rVV10 single point (12 atoms, 75 k-points): 2.2 min on 4 vCPUs (Intel Xeon).", "Together these used 15 vCPU-minutes."]}}